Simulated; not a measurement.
{"formula": "Cs2AgBiBr6", "space_group": "Fm-3m", "property": "surface energy and band edges", "of": {"face": "(1 0 0)", "termination": "half a plane of Cs2Br2, with AgBiBr4 at 2.82 Å beneath it as cut"}, "method": {"name": "r²SCAN+rVV10 on a slab, with HSE06 for the band edges that are marked so", "program": "dft", "known_error": "In our tests on ten faces, ionisation energies were on average 0.4 eV off in HSE06 and 0.8 in r²SCAN, and up to 1.1 and 1.7 too low (MgO), and seven faces' affinities 0.3 and 0.4 eV off on average, and up to 0.9 and 1.2; the surface energy is untested."}, "notes": ["The band edges are the crystal's own, and leave out the face's states in the gap.", "The cut leaves half of one plane on each side, and a face that ends in a whole plane can have very different values.", "The cut breaks 19.0 Cs–Br (3.97 Å) and 3.2 Ag–Br (2.78 Å) bonds per nm², for the two new faces together.", "The slab is bare and stoichiometric. A learned potential (PET-OMat) chose its cut and starting positions, from which r²SCAN+rVV10 relaxed it, with its middle held. A reconstruction may have been missed.", "The remaining notes are on the crystal's structure and ground state.", "r²SCAN+rVV10 puts Cu's and Ag's filled d levels too high, so such a compound's gap is typically 1 to 2 eV too narrow, and can close.", "With spin–orbit coupling a gap in r²SCAN+rVV10 is usually too narrow, so it needn't be nearer the real one than the gap without."], "values": {"surface_energy_J_per_m2": 0.29, "ionisation_energy_eV": 4.7, "electron_affinity_eV": 3.1, "ionisation_energy_hse06_eV": 5.06, "electron_affinity_hse06_eV": 2.99, "gap_at_face_eV": 1.48, "empty_surface_states_below_conduction_bottom_eV": 0.11, "tensile_surface_stress_averaged_over_directions_N_per_m": 0.3, "outer_atoms_move_out_from_slab_middle_A": {"Cs": -0.46, "Br": 0.1}}, "measured": ["Measured on Cs2AgBiBr6 (cubic double perovskite, Fm-3m): ionisation energy 5.75 eV (film, UPS).", "Measured on Cs2AgBiBr6 (cubic double perovskite (elpasolite), Fm-3m): ionisation energy 6.22 eV (film, ultraviolet photoelectron spectroscopy)."], "structure": {"cell": {"a": 11.236}, "sites": [["Cs", "8c", 0.25, 0.25, 0.25], ["Ag", "4a", 0, 0, 0], ["Bi", "4b", 0.5, 0.5, 0.5], ["Br", "24e", 0.2472, 0, 0]], "relaxed_in": "r²SCAN+rVV10", "starting_structure": "a calculated one from the Materials Project", "slab": {"atoms": 40, "thickness_A": 22.5, "surface_cell": {"a": 7.94, "b": 7.94, "gamma": 90.0}}}, "ground_state": {"method": "r²SCAN+rVV10", "program": "dft", "energy_above_hull_meV_per_atom": 0, "magnetic_order": "none"}, "notes_on_the_results": {"notes": ["The values leave out spin–orbit coupling, which takes the crystal's gap from 1.60 to 1.32 eV, and can move both band edges.", "Another cut of this face gives 0.26 J/m², as the mean of its two sides."]}, "run_times": {"this_property": ["The learned potential PET-OMat, first guess at the structure, which DFT may not use (10 atoms): 7 s on 4 vCPUs (AMD EPYC).", "The learned potential PET-OMat, screening and relaxations of candidate slabs, 3 runs (at most 128 atoms): from 89 s (1 face) to 6.9 min (8 faces) on 16 vCPUs (AMD EPYC), summing to 11 min.", "r²SCAN+rVV10 relaxation in a fixed cell, 7 runs (cell with vacuum): from 26 s (40 atoms, 9 k-points, 2 steps) to 2.4 min (40 atoms, 6 k-points, 13 steps) on 16 vCPUs (Intel Xeon), summing to 6.1 min.", "r²SCAN+rVV10 single point, 7 runs (cell with vacuum): from 18 s (30 atoms, 9 k-points) to 31 s (50 atoms, 6 k-points) on 16 vCPUs (Intel Xeon), summing to 2.7 min.", "r²SCAN+rVV10 single point, 7 runs: from 14 s (10 atoms, 45 k-points) to 60 s (30 atoms, 4 k-points, cell with vacuum) on 4 vCPUs (Intel Xeon), summing to 4.4 min.", "r²SCAN+rVV10 single point with band energies, 3 runs (cell with vacuum): from 24 s (40 atoms, 9 k-points, bands at 10 k-points) to 61 s (40 atoms, 9 k-points, bands at 16 k-points) on 16 vCPUs (Intel Xeon), summing to 2.4 min.", "r²SCAN+rVV10 single point with band energies (10 atoms, 3×3×3 k-mesh, bands at 1 k-point): 9 s on 4 vCPUs (Intel Xeon).", "HSE06 single point with band energies (10 atoms, 3×3×3 k-mesh, bands at 3 k-points): 16 s on 16 vCPUs (Intel Xeon).", "HSE06 single point, 3 runs (30 atoms, 4 k-points, cell with vacuum): 41 s to 1.7 min each on 16 vCPUs (Intel Xeon), summing to 3.8 min.", "Together these used 7.2 vCPU-hours.", "These runs were for 4 cuts of its faces together."]}}